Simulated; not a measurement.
{"formula": "Cs3RbCd2Br8", "space_group": "P-3m1", "property": "effective masses", "method": {"name": "r²SCAN+rVV10 without spin–orbit coupling or phonons, as the bare bands' conductivity masses, averaged over each edge's carriers at 300 K", "program": "The DFT code and BoltzTraP2 26.3.1", "known_error": "We have no test on bands as narrow as its holes', whose masses depend strongly on the functional, and whose real carriers often hop as small polarons, while in our tests the electrons' masses of 12 semiconductors were 8% off HSE06's."}, "notes": ["A carrier's mass is the harmonic mean over directions.", "The distance to the next band is the least at one k-point, among the states within 0.1 eV of the edge.", "Spin–orbit coupling splits a degenerate valence top, and can make the holes' density-of-states mass lighter.", "The remaining notes are on the crystal's structure and ground state.", "The gap of a halide in r²SCAN+rVV10 is typically 25 to 35% too narrow, by our tests."], "structure": {"cell": {"a": 8.068, "c": 10.328}, "sites": [["Cs", "1a", 0, 0, 0], ["Cs", "2d", "1/3", "2/3", 0.3998], ["Rb", "1b", 0, 0, 0.5], ["Cd", "2d", "1/3", "2/3", 0.8246], ["Br", "2d", "1/3", "2/3", 0.0688], ["Br", "6i", 0.1683, 0.8317, 0.7064]], "relaxed_in": "r²SCAN+rVV10", "starting_structure": "a calculated one from the Alexandria database"}, "values": {"electron_mass_mₑ": 0.41, "electron_masses_by_direction_mₑ": {"in the ab plane": 0.41, "along c": 0.42}, "electron_density_of_states_mass_mₑ": 0.4, "effective_density_of_conduction_states_at_300_K_per_cm3": 6.4e+18, "conduction_bottom_at": "Γ", "distance_to_the_next_conduction_band_eV": 0.89, "hole_mass_mₑ": 3.9, "hole_masses_by_direction_mₑ": {"in the ab plane": 2.9, "along c": 12}, "hole_density_of_states_mass_mₑ": 5.3, "effective_density_of_valence_states_at_300_K_per_cm3": 3.1e+20, "valence_top_at": "Γ", "distance_to_the_next_valence_band_eV": 0.0}, "ground_state": {"method": "r²SCAN+rVV10", "program": "dft", "energy_above_hull_meV_per_atom": 86, "magnetic_order": "none"}, "notes_on_the_results": {"notes": ["Two bands meet at the valence top, to within 5 meV."]}, "run_times": {"this_property": ["r²SCAN+rVV10 single point with band energies, 5 runs (14 atoms, 18 k-points): from 11 s (bands at 56 k-points) to 37 s (bands at 320 k-points) on 16 vCPUs, summing to 1.7 min.", "BoltzTraP2, band interpolation and Boltzmann transport (14 atoms, 12 bands, 141 irreducible k-points): 4 s on 4 vCPUs (AMD EPYC).", "Together these used 28 vCPU-minutes."]}}